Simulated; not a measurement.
{"series": "As on Bi's site in different crystals", "what_changes": "the host, in order of its band gap", "about": "These values are gathered from the members' own records, and the series may have further members that aren't given here. A pair of members is compared in the methods that have both. The methods disagree on it if two put it in opposite orders, each by more than any stated margin, and it's otherwise too close to tell if one is within that margin. Signs are counted likewise. A percentage is null where the mean size is within the margin. Agreement between methods doesn't show that they're right.", "quantities": [{"quantity": "formation energy from the elements at 0 K, with the Fermi level in mid-gap, in eV", "methods_and_checks": ["The guest comes from its element at 0 K, and any atom that it replaces returns to its own, so no compound limits their chemical potentials. The Fermi level is in the middle of HSE06's gap, and each method has its own lowest charge there. The elements have r²SCAN's structures and magnetic orders in each method, but for weak moments and moves worth under 0.05 eV, and any change that r²SCAN found in a larger supercell is added in each. Unless it's noted otherwise, the r²SCAN and rev-vdW-DF2 values are VASP's, shifted by our DFT code's difference from it on single points in r²SCAN. The HSE06 value comes from the same code and supercells as its levels, with no dispersion forces. The rev-vdW-DF2 value comes from single points in VASP on r²SCAN's structures and spins, at each charge within 0.5 eV of the lowest in r²SCAN. HSE06's and rev-vdW-DF2's formation energies haven't been checked against measurements."], "members": [{"member": "BiSbTe3 (P2/m)", "r²SCAN+rVV10": 0.8, "HSE06": 0.76, "rev-vdW-DF2": 0.56}, {"member": "Bi2Se3 (R-3m)", "r²SCAN+rVV10": 0.91, "HSE06": 0.78, "rev-vdW-DF2": 0.64}, {"member": "Bi2Te3 (R-3m)", "r²SCAN+rVV10": 0.85, "HSE06": 0.83, "rev-vdW-DF2": 0.63}], "agreement": {"margin": 0.1, "all methods": {"on_each_member's_sign": {"agree": 3, "disagree": 0}, "on_each_pair's_order": {"agree": 0, "disagree": 0, "too_close_to_tell": 3}}, "HSE06 against r²SCAN+rVV10": {"on_each_member's_sign": {"agree": 3, "disagree": 0}, "on_each_pair's_order": {"agree": 0, "disagree": 0, "too_close_to_tell": 3}, "mean_difference": -0.0633, "mean_absolute_difference_as_percent_of_the_mean_size": 7.4, "mean_absolute_difference_in_changes_between_members_as_percent_of_their_mean_size": null}, "rev-vdW-DF2 against r²SCAN+rVV10": {"on_each_member's_sign": {"agree": 3, "disagree": 0}, "on_each_pair's_order": {"agree": 0, "disagree": 0, "too_close_to_tell": 3}, "mean_difference": -0.243, "mean_absolute_difference_as_percent_of_the_mean_size": 28.5, "mean_absolute_difference_in_changes_between_members_as_percent_of_their_mean_size": null}}}]}